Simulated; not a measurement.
{"formula": "HgCd3Te4", "space_group": "P-43m", "property": "barrier to an ion's migration", "of": {"ion": "Cd", "charge": 2, "mechanism": "interstitial", "path": "the easiest"}, "method": {"name": "HSE06 in a supercell, on paths from nudged elastic bands in the learned potential PET-MAD", "program": "The DFT code, with UPET 0.3.1 and ASE 3.30 for the paths", "known_error": "In our tests on 21 barriers of charged defects in insulators, nearly all of them vacancies, HSE06 missed the measured one by 0.16 eV on average and was too low in 17, where r²SCAN missed by 0.13 eV."}, "notes": ["The barrier is the least energy, above the lowest form of one isolated interstitial, at which the hops that were found join into an endless path. The energy to make the interstitial, its binding to other defects, and zero-point motion are left out.", "The potential's own values, the hops' lengths and the size corrections come from structures that the learned potential PET-MAD relaxed and DFT didn't. The potential was trained on r²SCAN, and has no notion of charge.", "Each energy has its own size correction, for the strain between the defect and its periodic copies, which the potential finds in a cell of 256 atoms.", "HSE06 samples the supercell's whole zone with a mesh of 4 k-points.", "Fixed settings of the search for hops, unless a run says otherwise: BFGS relaxes the defect's forms to 0.015 eV/Å or for 150 steps, whichever comes first. A band starts with 5 to 9 images between its ends, and has springs of 1 eV/Å² and the improved tangent. FIRE moves it to 0.3 eV/Å or for 25 steps, and then, with its top image climbing and looser limits for the others, to 0.04 eV/Å or for 80 steps. A band that passes a resting place is split there. A top image that hasn't settled is then moved on its own, by BFGS. A hop is given up if its ends relax to other places, if over 0.12 eV/Å is left on its top image, or if an atom jumps over 2.2 Å between images. In a larger cell BFGS relaxes each form and saddle to 0.01 eV/Å or for 110 steps, with a saddle kept from moving along its band. Any band still running 120 minutes into the search is stopped, and so is any relaxation at 180 minutes.", "Fixed settings of DFT's correction of a hop: it takes up to 10 quasi-Newton steps, which start from the potential's force constants and move no atom over 0.2 Å. They end once the next is predicted to change the energy by under 0.02 eV, or 0.06 after the last that is allowed, and that change is added. A saddle whose first forces reach 0.15 eV/Å (rms) is also tested by a step off it, if any step is left. HSE06 takes its own such steps after the semilocal functional's, from that one's geometry and force constants wherever it has settled the cell.", "The values leave out spin–orbit coupling.", "The remaining notes are on the crystal's structure and ground state.", "The ground state's two gaps alone don't show whether spin–orbit coupling has inverted the bands.", "Without spin–orbit coupling, a narrow gap in r²SCAN+rVV10 of a compound of Sb, Te, Hg or Tl can be too wide as well as too narrow.", "With spin–orbit coupling a gap in r²SCAN+rVV10 is usually too narrow, unless the bands are inverted, so it needn't be nearer the real one than the gap without."], "caution": "Some of these results are doubtful; see the notes after them.", "values": {"barrier_eV": 0.65, "path_crosses_the_crystal": "in all three directions", "hops_calculated_in_DFT": [{"between": "form B and form C", "length_Å": 2.96, "saddle_above_the_lowest_form_eV": 0.65}], "energy_above_the_lowest_form_eV": {"form A": 0.0, "form C": 0.64}, "neighbours_of_the_moving_ion": {"at_the_limiting_saddle": "3 Te at 2.84 to 2.92 Å and 1 Hg at 3.05 Å", "nearest_other_atom_there": "Cd at 3.05 Å", "nearest_Te_there_had_they_not_moved": "2.82 to 2.95 Å"}, "size_correction_in_the_barrier_eV": 0.04, "by_the_learned_potential_alone": {"barrier_eV": 0.68, "energies_along_the_limiting_hop_without_size_correction_eV": [0.27, 0.39, 0.54, 0.61, 0.64, 0.6, 0.57], "limiting_hop_bows_by_Å": 0.2}}, "structure": {"cell": {"a": 6.519}, "sites": [["Hg", "1a", 0, 0, 0], ["Cd", "3c", 0, 0.5, 0.5], ["Te", "4e", 0.2506, 0.2506, 0.2506]], "relaxed_in": "r²SCAN+rVV10", "starting_structure": "an ordered model of a disordered alloy, made by putting other elements into a structure from the Materials Project or the Crystallography Open Database and relaxing it with the learned potential PET-OMat"}, "ground_state": {"method": "r²SCAN+rVV10", "program": "dft", "energy_above_hull_meV_per_atom": 4, "magnetic_order": "none"}, "notes_on_the_results": {"notes": ["The supercell has 64 atoms and repeats every 13.0 Å, with the crystal's lattice held. The interstitial is made by adding Cd²⁺, against a uniform background charge, so no polaron goes with it. The lattice is r²SCAN+rVV10's, and HSE06's own could give another barrier. Nothing is added to HSE06 for the dispersion forces that the ground state's method has. The potential has no notion of charge, so its own energies may be those of another charge.", "As the potential relaxes it, without DFT, the interstitial can rest in several forms. Form A is at (0.50, 0.50, 0.50), with 4 Te at 2.88 Å and 6 Cd at 3.36 Å. Form B, which is 0.27 eV higher, is at (0.00, 0.00, 0.50), with 4 Te at 2.86 Å and 2 Hg at 3.47 to 3.51 Å. Form C, which is 0.63 eV higher, is at (0.28, 0.28, 0.72), with 1 Hg at 2.91 Å and 3 Te at 3.01 Å.", "For comparison, r²SCAN+rVV10 by the DFT code puts the limiting saddle 0.60 eV above the same form of the interstitial, with the same correction for the cell's size, where HSE06 has 0.65.", "On the interstitial and the saddle as r²SCAN+rVV10 had relaxed them, HSE06 found forces of 0.03 and 0.03 eV/Å (rms), so small that the gain from relaxing was only estimated.", "In the supercell the potential has 0.64 eV for the saddle that limits its own easiest path, and on the same structures, with no atom moved, a second potential, PET-OMat, has 0.52 eV.", "The search follows a limited number of forms and hops, and can miss a lower path. Of 7 candidate hops, 5 were followed to a saddle."]}, "run_times": {"this_property": ["HSE06 single point (8 atoms, 32 k-points): 13 s on 16 vCPUs (AMD EPYC).", "HSE06 single point, 3 runs (65 atoms, 4 k-points, charged cell): 2.1 to 2.4 min each on 32 vCPUs, summing to 6.5 min.", "r²SCAN+rVV10 single point (8 atoms, 32 k-points): 6 s on 4 vCPUs (AMD EPYC).", "r²SCAN+rVV10 single point, 6 runs (65 atoms, 4 k-points, charged cell): 21 to 33 s each on 16 vCPUs (AMD EPYC), summing to 2.6 min.", "The learned potential PET-MAD, relaxations and nudged elastic bands for an interstitial's hops (65 atoms, at least 5 paths, minima and saddles relaxed again with 257 atoms): 6.4 min on 16 vCPUs (AMD EPYC).", "The learned potential PET-MAD, finite-difference Hessian to precondition DFT's steps, 3 runs (65 atoms): 57 to 58 s each on 4 vCPUs (AMD EPYC), summing to 2.9 min.", "Together these used 6.2 vCPU-hours."]}}